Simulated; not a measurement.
{"formula": "NaLiMnCl4", "space_group": "Imma", "property": "effective masses", "method": {"name": "r²SCAN+U without spin–orbit coupling or phonons, as the bare bands' conductivity masses, averaged over each edge's carriers at 300 K", "program": "The DFT code and BoltzTraP2 26.3.1"}, "notes": ["A carrier's mass is the harmonic mean over directions.", "The distance to the next band is the least at one k-point, among the states within 0.1 eV of the edge.", "The moments are held in their order, which a real crystal may have lost at 300 K. Another order, even of nearly the same energy, can halve or double a heavy mass.", "Values are capped at 50 mₑ. A heavier mass is only rough, and the interpolation's noise can make it far too light.", "These masses can depend strongly on the U, and with the same U two codes differed by a quarter in one of our tests. Real carriers in such a crystal may hop as small polarons, which are left out.", "The remaining notes are on the crystal's structure and ground state.", "In our tests on five chlorides and bromides, the gap in r²SCAN with a U was up to 1.5 eV too narrow.", "r²SCAN+U can choose the wrong magnetic order, or give one to a crystal that really has none."], "caution": "Some of these results are doubtful; see the notes after them.", "values": {"electron_mass_mₑ": 2.8, "electron_masses_by_direction_mₑ": {"along b": 1.0, "along a": 13, "along c": "over 50"}, "electron_density_of_states_mass_mₑ": 4.8, "effective_density_of_conduction_states_at_300_K_per_cm3": 2.6e+20, "distance_to_the_next_conduction_band_of_its_spin_eV": 0.28, "hole_mass_mₑ": 18, "hole_masses_by_direction_mₑ": {"along a": 12, "along b": 14, "along c": "over 50"}, "hole_density_of_states_mass_mₑ": 16, "effective_density_of_valence_states_at_300_K_per_cm3": 1.6e+21, "distance_to_the_next_valence_band_of_its_spin_eV": 0.0}, "structure": {"cell": {"a": 7.601, "b": 7.638, "c": 10.832}, "sites": [["Na", "4c", 0.25, 0.25, 0.25], ["Li", "4e", 0, 0.25, 0.6396], ["Mn", "4a", 0, 0, 0], ["Cl", "8h", 0, 0.0007, 0.7689], ["Cl", "8i", 0.2338, 0.25, 0.9963]], "relaxed_in": "r²SCAN+U (U = 1.7 eV on Mn)", "starting_structure": "a calculated one from the Alexandria database"}, "ground_state": {"method": "r²SCAN+U", "program": "dft", "energy_above_hull_meV_per_atom": 15, "magnetic_order": "antiferromagnetic"}, "notes_on_the_results": {"notes": ["Electrons: 1.00 mₑ along b, 13.0 along a and 61000 along c, with a harmonic mean of 2.77. Their density-of-states mass, with all bands and valleys, is 4.77 mₑ. At the edge's own wavevector, the next band of its spin lies 0.37 eV higher. Among the states within 0.1 eV of the edge, that vertical distance falls to about 0.28 eV.", "Holes: 11.6 mₑ along a, 13.6 along b and 91 along c, with a harmonic mean of 17.6. Their density-of-states mass, with all bands and valleys, is 16.1 mₑ. Two bands of one spin meet at the edge, to within 5 meV.", "The magnetic cell is twice as large as the crystal's primitive cell. That folds the bands, so the next band can be the same one, brought from another wavevector."], "on_the_method": {"known_error": "We have no test on magnets or on bands as narrow as its holes', whose masses depend strongly on the functional and the U, and whose real carriers often hop as small polarons."}}, "run_times": {"this_property": ["r²SCAN+U single point with band energies, 6 runs (28 atoms, 64 k-points, spin-polarised): from 17 s (bands at 2 k-points) to 2.2 min (bands at 320 k-points) on 16 vCPUs (Intel Xeon), summing to 7.5 min.", "BoltzTraP2, band interpolation and Boltzmann transport (28 atoms, 16 bands, 393 irreducible k-points): 3 s on 4 vCPUs (AMD EPYC).", "Together these used 2.0 vCPU-hours."]}}